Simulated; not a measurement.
{"formula": "Ti2TaAg", "space_group": "P4/mmm", "property": "orbital make-up of the electronic states", "method": {"name": "r²SCAN, with Löwdin's projections of the states", "program": "our DFT code", "known_error": "In our tests on 61 crystals, our DFT code and VASP agreed within 0.05 eV on a centre and 1 point on a share nine times in ten, but another choice of orbitals often changes a share by 10 to 60% of itself, and typically moves a centre by 0.1 eV, or by 0.3 for an early metal's d and 0.7 for a metal's p."}, "notes": ["Our DFT code projects the states on free atoms' orbitals, made orthogonal by Löwdin's method, and our own script averages over energy, so counts and shares are approximate.", "A shell's centre is the mean energy of the middle 80% of its filled states, over all its element's atoms, and its marks are the means around their 10% and 90% points. Its count includes its share of the bonds, so a formally empty shell has one too.", "Energies are from the Fermi level, and states are counted down to −12 eV, or −17 for Ti 3d and Ta 5d. A shell may have gaps between its marks, so its centre is a mean and needn't be a level. Weight in a distant band can pull a mark far out, and the centre too.", "Densities of states are of both spins, and are converged to about 5%, except beside narrow peaks and in dips. Those at the Fermi level are averaged over about 0.1 eV, so beside a steep edge they take in its tail.", "The rest of the states lies in shells that aren't named, such as most elements' outer s, or in no orbital, as between the atoms. Most metals' empty p shells aren't projected on, so their neighbours' counts and shares take in part of that weight.", "These states are calculated without spin–orbit coupling, which would split Ta 5d."], "caution": "The crystal's structure or ground state is in some doubt; see the notes after the results.", "structure": {"cell": {"a": 2.921, "c": 8.188}, "sites": [["Ti", "2g", 0, 0, 0.2482], ["Ta", "1c", 0.5, 0.5, 0], ["Ag", "1d", 0.5, 0.5, 0.5]], "relaxed_in": "r²SCAN", "starting_structure": "a calculated one from the Alexandria database"}, "values": {"filled_shells": {"Ti 3d": {"electrons_per_atom": 2.9, "centre_eV": -1.44, "lower_mark_eV": -3.9, "upper_mark_eV": -0.3}, "Ta 5d": {"electrons_per_atom": 4.1, "centre_eV": -2.11, "lower_mark_eV": -3.6, "upper_mark_eV": -0.8}, "Ag 4d": {"electrons_per_atom": 9.7, "centre_eV": -5.42, "lower_mark_eV": -6.2, "upper_mark_eV": -4.3}}, "states_at_the_fermi_level_per_eV_per_atom": 0.71, "mean_states_per_eV_per_atom_in_ranges_from_the_fermi_level": {"−1.5 to 0 eV": 0.91, "−0.3 to 0 eV": 0.8, "0 to 0.3 eV": 0.86, "0 to 1.5 eV": 1.33}, "shares_at_the_fermi_level_percent": {"Ti 3d": 63, "Ta 5d": 11, "Ag 4d": 2, "the rest": 23}, "states_at_the_fermi_level_per_eV_per_atom_of_its_element": {"Ti 3d": 0.89, "Ta 5d": 0.32, "Ag 4d": 0.048}}, "ground_state": {"method": "r²SCAN", "program": "our DFT code", "energy_above_hull_meV_per_atom": 66, "magnetic_order": "none"}, "notes_on_the_results": {"notes": ["Within 1.5 eV of the Fermi level the density of states, per eV and atom and averaged over about 0.1 eV, is highest (2.08) at +0.55 eV. It stays above half of that from +0.33 to +1.48 eV. Within 1.5 eV of the Fermi level it is lowest (0.70) at −0.05 eV.", "The remaining notes are on the crystal's structure and ground state.", "The crystal's relaxation moved far from the starting structure.", "The crystal's relaxation began in space group Cmmm with 4 atoms in the primitive cell, and ended within 0.03 Å of the higher symmetry of space group P4/mmm."]}, "run_times": {"this_property": ["Our DFT code, r²SCAN single point with density of states (4 atoms, 720 k-points, 3,872-point k-mesh for the density of states): 31 s on 4 vCPUs (Intel Xeon)."]}}